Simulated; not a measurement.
{"formula": "Pd2CuZn3", "space_group": "P-3m1", "property": "relaxed structure and formation energy", "method": {"name": "r²SCAN", "program": "dft", "known_error": "On alloys and other crystals with few anions or none in our tests, it missed measured formation enthalpies by 0.05 eV per atom and volumes by 1.5% on average. Its competing phases and elements may have used any of our builds. Put on one zero, their energies agreed within 0.13 meV per atom in nine of ten, but about one magnetic run in fifty ended in another state."}, "notes": ["A learned potential took the relaxation's first steps, and DFT finished it. No distortion of lower symmetry was looked for, except any that an order of spins or orbitals brings, so the crystal may be unstable against one.", "The hull is built from a list of measured and predicted phases of these elements, in the same method. Most of those were relaxed by a learned potential and then loosely by DFT, which in a few left the potential's cell as it was.", "In our tests the cohesive energies of 22 transition metals missed by 0.4 eV per atom on average, and a compound carries its elements' errors in proportion.", "The states at the Fermi level are averaged over about 0.1 eV.", "A label such as Pd1 counts that element's sites, in the structure's order.", "The formation energy is relative to fcc Pd (ferromagnetic in r²SCAN, unlike the real metal; the moments lower that metal by about 10 meV per Pd atom), fcc Cu and hcp Zn."], "structure": {"cell": {"a": 4.243, "c": 10.405}, "sites": [["Pd", "1a", 0, 0, 0], ["Pd", "1b", 0, 0, 0.5], ["Pd", "2d", "1/3", "2/3", 0.17], ["Cu", "2d", "1/3", "2/3", 0.6669], ["Zn", "2c", 0, 0, 0.2533], ["Zn", "2d", "1/3", "2/3", 0.4184], ["Zn", "2d", "1/3", "2/3", 0.9141]], "relaxed_in": "r²SCAN", "before_relaxation": {"source": "a calculated one from the Alexandria database", "space_group": "P-3m1", "cell": {"a": 4.289, "c": 10.636}, "sites": [["Pd", "1a", 0, 0, 0], ["Pd", "1b", 0, 0, 0.5], ["Pd", "2d", "1/3", "2/3", 0.1698], ["Cu", "2d", "1/3", "2/3", 0.6662], ["Zn", "2c", 0, 0, 0.2539], ["Zn", "2d", "1/3", "2/3", 0.4182], ["Zn", "2d", "1/3", "2/3", 0.914]]}}, "values": {"formation_energy_eV_per_atom": -0.41, "energy_above_hull_meV_per_atom": 23, "cohesive_energy_eV_per_atom": 3.16, "band_gap_eV": 0.0, "states_at_fermi_level_per_eV_per_atom": 0.29, "unenhanced_sommerfeld_coefficient_mJ_per_K2_per_mol_of_atoms": 0.68, "density_g_per_cm3": 9.67, "volume_Å3_per_atom": 13.52, "magnetic_order": "none", "dimensions_of_bonding": 3, "is_polar": false, "nearest_neighbours_Å": {"Cu–Zn": 2.57, "Pd–Zn": 2.57}, "neighbours": {"Pd1": "8 Zn (6 at 2.61 and 2 at 2.64 Å) and 6 Pd at 3.02 Å", "Pd2": "8 Zn (2 at 2.57 and 6 at 2.59 Å) and 6 Cu at 3.00 Å", "Pd3": "8 Zn (1 at 2.58, 6 at 2.60 and 1 at 2.66 Å), 3 Cu at 2.98 Å and 3 Pd at 3.02 Å", "Cu": "8 Zn (1 at 2.57, 4 at 2.59 and 3 at 2.61 Å) and 6 Pd (3 at 2.98 and 3 at 3.00 Å)", "Zn1": "5 Pd (1 at 2.57, 3 at 2.60 and 1 at 2.64 Å), 3 Cu at 2.59 Å and 6 Zn (3 at 2.99 and 3 at 3.01 Å)", "Zn2": "4 Pd (1 at 2.58 and 3 at 2.59 Å), 4 Cu (1 at 2.59 and 3 at 2.61 Å) and 6 Zn (3 at 2.98 and 3 at 2.99 Å)", "Zn3": "1 Cu at 2.57 Å, 7 Pd (3 at 2.60, 3 at 2.61 and 1 at 2.66 Å) and 6 Zn (3 at 3.01 and 3 at 3.03 Å)"}, "lowest_mixture_of_other_formulas": [{"formula": "PdZn", "space_group": "P4/mmm", "share_of_atoms": 0.667, "formation_energy_eV_per_atom": -0.596, "structure_is_from": "the Materials Project"}, {"formula": "Cu5Zn8", "space_group": "I-43m", "share_of_atoms": 0.228, "formation_energy_eV_per_atom": -0.126, "structure_is_from": "the Materials Project"}, {"formula": "Cu3Zn", "space_group": "Pm-3m", "share_of_atoms": 0.105, "formation_energy_eV_per_atom": -0.076, "structure_is_by_analogy": true}], "energy_above_that_mixture_meV_per_atom": 23}, "notes_on_the_results": {"notes": ["Another structure of this formula, one from Alexandria in space group P4/mmm, lies 8 meV per atom below the crystal. That structure has a formation energy of −0.419 eV per atom and 13.4 Å³ per atom, and is listed with 6 atoms in its primitive cell. On its own mesh of k-points, that structure's gap is zero in r²SCAN.", "No lower state came from starting with parallel spins."]}, "run_times": {"relaxation_and_ground_state": ["The learned potential PET-MAD, first guess at the structure, which DFT may not use (12 atoms): 11 s on 4 vCPUs (AMD EPYC).", "r²SCAN single point, 5 runs (12 atoms): from 7 s (81 k-points, spin-polarised) to 28 s (576 k-points) on 4 vCPUs, summing to 77 s.", "r²SCAN relaxation (12 atoms, 243 k-points, 5 steps): 14 s on 16 vCPUs (Intel Xeon).", "r²SCAN single point with band energies (12 atoms, 243 k-points, bands at 192 k-points): 9 s on 16 vCPUs (AMD EPYC).", "Together these used 12 vCPU-minutes."]}}